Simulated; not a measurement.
{"formula": "Sc6AuGa5", "space_group": "Cmmm", "property": "relaxed structure and formation energy", "method": {"name": "r²SCAN", "program": "dft", "known_error": "On alloys and other crystals with few anions or none in our tests, it missed measured formation enthalpies by 0.05 eV per atom and volumes by 1.5% on average. Its competing phases and elements may have used any of our builds. Put on one zero, their energies agreed within 0.13 meV per atom in nine of ten, but about one magnetic run in fifty ended in another state."}, "notes": ["A learned potential took the relaxation's first steps, and DFT finished it. No distortion of lower symmetry was looked for, except any that an order of spins or orbitals brings, so the crystal may be unstable against one.", "The values with spin–orbit coupling rest on a further run, with no atom moved. All the others leave it out.", "The hull is built from a list of measured and predicted phases of these elements, in the same method. Most of those were relaxed by a learned potential and then loosely by DFT, which in a few left the potential's cell as it was.", "In our tests the cohesive energies of 22 transition metals missed by 0.4 eV per atom on average, and a compound carries its elements' errors in proportion.", "The states at the Fermi level are averaged over about 0.1 eV.", "A label such as Sc1 counts that element's sites, in the structure's order.", "The formation energy is relative to hcp Sc (ferromagnetic in r²SCAN, unlike the real metal; the moments lower that metal by about 40 meV per Sc atom), fcc Au and α-Ga.", "Our list of phases has no other structure of this formula, so none was compared."], "values": {"formation_energy_eV_per_atom": -0.665, "energy_above_hull_meV_per_atom": 48, "cohesive_energy_eV_per_atom": 4.15, "band_gap_eV": 0.0, "states_at_fermi_level_per_eV_per_atom": 0.58, "unenhanced_sommerfeld_coefficient_mJ_per_K2_per_mol_of_atoms": 1.36, "density_g_per_cm3": 5.98, "volume_Å3_per_atom": 18.88, "magnetic_order": "none", "formation_energy_with_spin_orbit_eV_per_atom": -0.67, "band_gap_with_spin_orbit_eV": 0.0, "states_at_fermi_level_with_spin_orbit_per_eV_per_atom": 0.58, "dimensions_of_bonding": 3, "is_polar": false, "nearest_neighbours_Å": {"Sc–Ga": 2.89, "Sc–Au": 2.91}, "neighbours": {"Sc1": "6 Ga (4 at 2.89 and 2 at 2.90 Å), 2 Au at 2.92 Å and 6 Sc (1 at 3.34, 4 at 3.35 and 1 at 3.42 Å)", "Sc2": "7 Ga at 2.89 to 2.93 Å, 1 Au at 2.91 Å and 6 Sc at 3.33 to 3.39 Å", "Au": "8 Sc (4 at 2.91 and 4 at 2.92 Å) and 6 Ga (4 at 3.32 and 2 at 3.38 Å)", "Ga1": "8 Sc (4 at 2.89 and 4 at 2.91 Å), 4 Ga at 3.35 Å and 2 Au at 3.38 Å", "Ga2": "8 Sc (2 at 2.89, 4 at 2.91 and 2 at 2.93 Å) and 2 Au at 3.32 Å", "Ga3": "8 Sc (2 at 2.89 and 6 at 2.90 Å) and 6 Ga (2 at 3.33, 2 at 3.35 and 2 at 3.38 Å)"}, "lowest_mixture_of_other_formulas": [{"formula": "ScGa", "space_group": "Cmcm", "share_of_atoms": 0.833, "formation_energy_eV_per_atom": -0.683, "structure_is_from": "the Materials Project"}, {"formula": "ScAu", "space_group": "Cmcm", "share_of_atoms": 0.167, "formation_energy_eV_per_atom": -0.86, "structure_is_by_analogy": true}], "energy_above_that_mixture_meV_per_atom": 48}, "structure": {"cell": {"a": 4.726, "b": 14.188, "c": 6.758}, "sites": [["Sc", "4k", 0, 0, 0.2527], ["Sc", "8n", 0, 0.3329, 0.2505], ["Au", "2b", 0.5, 0, 0], ["Ga", "2c", 0.5, 0, 0.5], ["Ga", "4i", 0, 0.1646, 0], ["Ga", "4j", 0, 0.1671, 0.5]], "relaxed_in": "r²SCAN", "before_relaxation": {"source": "a calculated one from the Alexandria database", "space_group": "Cmmm", "cell": {"a": 4.748, "b": 14.254, "c": 6.796}, "sites": [["Sc", "4k", 0, 0, 0.253], ["Sc", "8n", 0, 0.3326, 0.2509], ["Au", "2b", 0.5, 0, 0], ["Ga", "2c", 0.5, 0, 0.5], ["Ga", "4i", 0, 0.1647, 0], ["Ga", "4j", 0, 0.1668, 0.5]]}}, "notes_on_the_results": {"notes": ["The ScAu in the mixture lies 5 meV per atom below a measured form, which is in space group Pm-3m (COD 1510291).", "No lower state came from starting with parallel or opposed spins."]}, "run_times": {"relaxation_and_ground_state": ["The learned potential PET-MAD, first guess at the structure, which DFT may not use (12 atoms): 18 s on 4 vCPUs (AMD EPYC).", "r²SCAN single point, 10 runs (12 atoms): from 11 s (160 k-points, light settings) to 37 s (144 k-points, spin-polarised, light settings) on 4 vCPUs (AMD EPYC), summing to 3.9 min.", "r²SCAN single point, 2 runs (24 atoms, 80 k-points, spin-polarised, light settings): 17 to 19 s each on 16 vCPUs (AMD EPYC).", "r²SCAN relaxation (12 atoms, 162 k-points, 5 steps): 10 s on 16 vCPUs (AMD EPYC).", "r²SCAN single point with band energies (12 atoms, 192 k-points, bands at 190 k-points): 13 s on 16 vCPUs (AMD EPYC).", "r²SCAN single point with density of states (12 atoms, 72 k-points, 576-point k-mesh for the density of states): 9 s on 16 vCPUs (AMD EPYC).", "r²SCAN+SOC single point with density of states (12 atoms, 72 k-points, 576-point k-mesh for the density of states): 32 s on 16 vCPUs (AMD EPYC).", "Together these used 43 vCPU-minutes."]}}